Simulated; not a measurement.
{"material": "amorphous Ge₃₁Ga₂₄Sb₁₀Te₃₅", "family": "selector and phase-change alloys", "design": {"base": "Te", "second": "Ga", "second_percent": 24, "third": "Sb", "third_percent": 10, "fourth": "Ge", "fourth_percent": 31}, "nominal_atomic_percent": {"Ga": 24.0, "Ge": 31.0, "Sb": 10.0, "Te": 35.0}, "method": "One cell of this glass, which learned potentials quenched from the melt and DFT then relaxed. One cell's values scatter about the glass's. The melts were cooled under a load, which was chosen to bring six trial glasses near their measured densities. So fast a quench leaves more disorder than a real glass has, and the composition may really crystallise or unmix. VASP then calculated the cells in r²SCAN+rVV10 at one k-point, without spin. A cell counts as relaxed if no force is over 0.15 eV/Å. A learned potential proposes how the ions follow a strain or a field, and directions in which it slides are pinned. That can leave one cell's modulus a fifth too high. The moduli are Voigt's averages, an upper bound. Neighbours are counted within 0.4 Å of the sum of their covalent radii but not across four-membered rings, and their means are over the atoms. The mean bond length averages each kind of bond's median. The formation energy is from the elements' crystals and molecules, whose runs had their own cutoff and k-meshes, with no correction. The electrons' responses are plain r²SCAN's. The spectrum is of independent electrons on a finer mesh, with the empty bands raised by HSE06's shift. Tauc's line is fitted where α is 100,000 to 400,000 per cm. The index is at 1550 nm, from that spectrum alone. The index leaves out the defects' absorption, below the Tauc gap or under 0.25 eV in r²SCAN. A nearly gapless cell's index can be a fifth from the others'.", "check_against_measurements": {"summary": "Against measurements on chalcogenide films and glasses, this method's mean error, and its root-mean-square error in a change, were: density 3% low and 4% (32 cases, and 1 with no value); Young's modulus 14% low and 20% (32 cases); index 7% high and 11% (18 cases); dielectric constant κ 4% high and 24% (8 cases, and 2 with no value); Tauc gap 22% low and 29% (27 cases). Over amorphous materials of all sorts, they were 1% high and 2% for 50 bond lengths, and 1% high and 13% for 53 coordination numbers. Between like materials the Tauc gap did no better than predicting no change. There were too few cases to judge dielectric constant κ. No formation energy or thermal conductivity was compared.", "properties": {"density": {"bar": "met", "least_change_taken_as_resolved": "10%"}, "Young's modulus": {"bar": "missed, with an error in a change of 20%, against a bar of 13% and 44% for predicting no change", "least_change_taken_as_resolved": "22%"}, "refractive index": {"bar": "missed, with an error in a change of 11%, against a bar of 3.5% and 22% for predicting no change", "least_change_taken_as_resolved": "13%"}, "mean bond length": {"bar": "missed, with an error in a change of 2.7% among films, against a bar of 2% and 22% for predicting no change", "least_change_taken_as_resolved": "4%"}, "mean coordination number": {"bar": "missed, with an error in a change of 13% (15% among films), against a bar of 10% and 69% for predicting no change", "least_change_taken_as_resolved": "17%"}}, "failed": {"Tauc gap, between like materials": "an error in a change of 29%, against a bar of 9% and 24% for predicting no change"}}, "atoms_in_the_cell": {"Ga": 24, "Ge": 31, "Sb": 10, "Te": 35}, "density_g_per_cm3": 5.495, "youngs_modulus_gpa": 43.917, "mean_coordination": 3.46, "mean_bond_length_angstrom": 2.632, "formation_energy_ev_per_atom": -0.044, "bulk_modulus_gpa": 30.842, "shear_modulus_gpa": 17.39, "failures": [], "structure_from_the_learned_potential": {"cubic_cell_side_angstrom": 14.295, "positions_angstrom": {"Ga": [[5.207, 11.404, 6.819], [10.487, 2.615, 6.206], [9.762, 10.565, 4.376], [3.368, 9.749, 1.06], [1.813, 8.789, 4.929], [6.663, 5.673, 12.47], [9.911, 4.229, 9.91], [3.042, 5.625, 0.896], [8.25, 12.967, 10.018], [10.991, 0.816, 4.715], [12.759, 8.112, 7.649], [11.588, 4.578, 13.677], [7.567, 9.954, 1.241], [5.483, 7.27, 8.947], [12.421, 4.026, 9.9], [14.083, 11.218, 0.148], [11.794, 7.995, 2.047], [12.27, 0.778, 0.652], [6.37, 10.095, 11.768], [2.516, 13.631, 1.578], [5.53, 10.594, 4.546], [2.677, 2.346, 8.784], [8.964, 13.485, 1.342], [13.739, 13.815, 11.414]], "Ge": [[2.134, 2.441, 5.028], [11.649, 4.321, 3.473], [9.558, 3.025, 13.824], [2.456, 4.734, 6.043], [10.056, 0.047, 8.941], [12.177, 5.642, 1.524], [10.718, 6.637, 9.836], [13.023, 5.504, 5.27], [3.339, 10.212, 3.494], [2.242, 7.834, 14.288], [3.455, 3.148, 1.088], [11.475, 8.843, 4.347], [10.378, 11.647, 2.146], [3.923, 2.252, 3.373], [13.363, 10.015, 10.483], [3.928, 5.536, 9.708], [4.32, 13.543, 9.851], [9.08, 12.125, 6.134], [8.919, 0.377, 3.447], [14.11, 1.176, 13.358], [5.793, 2.766, 4.8], [1.768, 6.395, 4.301], [4.134, 13.602, 7.333], [13.336, 6.444, 9.455], [1.592, 1.473, 0.808], [11.054, 12.536, 7.574], [7.61, 3.323, 1.063], [12.049, 1.974, 2.834], [2.21, 0.82, 6.893], [7.828, 2.578, 3.395], [4.98, 4.604, 6.268]], "Sb": [[13.66, 7.66, 11.817], [0.529, 5.215, 2.139], [0.347, 2.469, 2.99], [4.306, 9.612, 8.518], [1.574, 4.822, 8.628], [14.055, 0.443, 7.799], [7.064, 13.191, 4.628], [6.252, 0.775, 6.59], [4.953, 14.278, 2.333], [3.95, 11.048, 10.927]], "Te": [[11.043, 9.484, 9.205], [0.478, 12.481, 9.34], [5.579, 1.847, 0.058], [2.313, 12.599, 3.973], [2.322, 11.87, 13.956], [13.813, 3.692, 12.456], [10.007, 0.402, 13.569], [6.455, 0.331, 10.782], [5.225, 3.416, 8.645], [12.732, 13.369, 5.661], [8.078, 3.494, 11.678], [13.623, 9.729, 5.619], [6.432, 6.731, 6.584], [7.593, 11.117, 8.08], [12.856, 12.708, 1.994], [10.196, 9.553, 0.512], [8.766, 11.176, 11.831], [8.876, 2.411, 8.219], [7.559, 9.099, 3.72], [10.874, 6.97, 6.117], [12.431, 11.642, 12.44], [7.158, 5.843, 0.754], [4.193, 4.83, 12.211], [7.324, 7.644, 10.773], [5.642, 8.861, 14.108], [9.227, 4.449, 4.566], [10.6, 6.692, 12.475], [11.802, 1.194, 10.519], [12.807, 3.562, 7.113], [4.165, 6.492, 3.142], [14.278, 8.843, 1.275], [6.795, 12.356, 0.568], [1.9, 8.676, 7.643], [2.757, 1.021, 11.022], [2.197, 8.16, 11.713]]}}, "structure_relaxed_by_dft": {"cubic_cell_side_angstrom": 14.266, "positions_angstrom": {"Ga": [[5.156, 11.391, 6.803], [10.391, 2.636, 6.239], [9.775, 10.55, 4.352], [3.412, 9.797, 1.052], [1.832, 8.806, 4.932], [6.566, 5.689, 12.502], [9.854, 4.293, 9.812], [2.955, 5.616, 0.84], [8.236, 13.011, 10.029], [10.901, 0.837, 4.736], [12.835, 8.28, 7.551], [11.622, 4.603, 13.63], [7.578, 9.914, 1.237], [5.431, 7.266, 8.968], [12.176, 3.436, 10.096], [14.139, 11.272, 0.137], [11.834, 8.02, 1.944], [12.166, 0.85, 0.616], [6.45, 10.096, 11.713], [2.506, 13.661, 1.63], [5.547, 10.592, 4.565], [2.479, 2.267, 8.781], [8.884, 13.509, 1.329], [0.0, 13.732, 11.254]], "Ge": [[2.091, 2.469, 5.007], [11.596, 4.353, 3.512], [9.55, 3.071, 13.843], [2.352, 4.758, 6.03], [10.032, 0.058, 8.883], [12.187, 5.645, 1.537], [10.994, 6.524, 9.736], [13.06, 5.454, 5.328], [3.348, 10.239, 3.498], [2.281, 7.896, 14.221], [3.39, 3.141, 1.069], [11.5, 8.827, 4.261], [10.352, 11.692, 2.124], [3.866, 2.267, 3.349], [13.565, 9.798, 10.557], [3.803, 5.579, 9.739], [4.337, 13.539, 9.773], [9.04, 12.051, 6.145], [8.868, 0.394, 3.448], [14.023, 1.188, 13.289], [5.733, 2.743, 4.79], [1.766, 6.408, 4.277], [4.098, 13.604, 7.26], [13.546, 6.598, 9.293], [1.525, 1.474, 0.771], [10.993, 12.45, 7.607], [7.578, 3.343, 1.114], [11.923, 2.012, 2.84], [2.132, 0.784, 6.808], [7.803, 2.609, 3.442], [4.875, 4.559, 6.278]], "Sb": [[13.744, 7.357, 11.893], [0.52, 5.173, 2.18], [0.278, 2.408, 3.004], [4.303, 9.604, 8.518], [1.442, 4.816, 8.641], [13.988, 0.324, 7.715], [7.072, 13.13, 4.631], [6.252, 0.766, 6.555], [4.947, 14.238, 2.416], [4.024, 11.074, 10.914]], "Te": [[11.073, 9.323, 9.27], [0.6, 12.26, 8.994], [5.578, 1.796, 0.134], [2.159, 12.557, 4.002], [2.404, 11.921, 13.939], [13.845, 3.736, 12.297], [9.903, 0.434, 13.506], [6.416, 0.427, 10.798], [4.989, 3.376, 8.687], [12.567, 13.264, 5.575], [8.082, 3.6, 11.696], [13.641, 9.808, 5.503], [6.371, 6.646, 6.62], [7.49, 11.138, 8.137], [12.831, 12.779, 1.924], [10.213, 9.592, 0.458], [8.846, 11.21, 11.807], [8.745, 2.474, 8.252], [7.566, 9.057, 3.718], [10.946, 6.98, 6.089], [12.636, 11.628, 12.335], [7.047, 5.849, 0.819], [4.085, 4.817, 12.223], [7.287, 7.606, 10.772], [5.663, 8.848, 14.058], [9.174, 4.55, 4.596], [10.654, 6.733, 12.374], [11.854, 0.84, 10.613], [12.738, 3.495, 7.222], [4.164, 6.378, 3.092], [0.059, 8.922, 1.286], [6.722, 12.298, 0.587], [1.903, 8.599, 7.636], [2.612, 0.897, 11.045], [2.216, 8.322, 11.654]]}}, "run_times": ["melt and quench on a learned NEP in LAMMPS, and an anneal on PET-MAD-S 1.6, 6 runs (100 atoms): 699 to 1,047 s each on 4 vCPUs (Intel Xeon).", "r²SCAN+rVV10 relaxation in VASP, 6 runs (100 atoms): 381 to 751 s each on 16 vCPUs (AMD EPYC, Intel Xeon).", "r²SCAN response to a field in VASP, with no result, 2 runs: 67 to 87 s each on 16 vCPUs (AMD EPYC, Intel Xeon).", "r²SCAN+rVV10 elastic constants in VASP, 6 runs (100 atoms): 578 to 1,716 s each on 16 vCPUs (AMD EPYC, Intel Xeon).", "HSE06 levels in VASP, 4 runs (100 atoms): 145 to 227 s each on 16 vCPUs (AMD EPYC, Intel Xeon).", "r²SCAN optical spectrum in VASP, 4 runs (100 atoms): 346 to 514 s each on 16 vCPUs (AMD EPYC, Intel Xeon).", "r²SCAN response to a field in VASP, 2 runs (100 atoms): 1,538 to 3,408 s each on 16 vCPUs (AMD EPYC, Intel Xeon).", "r²SCAN+rVV10 force constants in VASP, 2 runs (100 atoms): 616 to 625 s each on 16 vCPUs (AMD EPYC)."]}